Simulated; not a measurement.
{"formula": "K2Cd3Cl8", "space_group": "C2/m", "property": "relaxed structure and formation energy", "method": {"name": "r²SCAN+rVV10", "program": "dft"}, "notes": ["A learned potential took the relaxation's first steps, and DFT finished it. No distortion of lower symmetry was looked for, except any that an order of spins or orbitals brings, so the crystal may be unstable against one.", "The hull is built from a list of measured and predicted phases of these elements, in the same method. Most of those were relaxed by a learned potential and then loosely by DFT, which in a few left the potential's cell as it was.", "A label such as Cd1 counts that element's sites, in the structure's order.", "The formation energy is relative to bcc K, hcp Cd and Cl₂ molecules.", "Our list of phases has no other structure of this formula, so none was compared.", "The gap of a halide in r²SCAN+rVV10 is typically 25 to 35% too narrow, by our tests."], "values": {"formation_energy_eV_per_atom": -1.703, "energy_above_hull_meV_per_atom": 26, "cohesive_energy_eV_per_atom": 2.96, "band_gap_eV": 4.31, "gap_is_direct": false, "least_direct_gap_eV": 4.37, "density_g_per_cm3": 3.14, "volume_Å3_per_atom": 28.45, "magnetic_order": "none", "dimensions_of_bonding": 3, "is_polar": false, "nearest_neighbours_Å": {"Cd–Cl": 2.59, "K–Cl": 3.05}, "neighbours": {"K": "6 Cl (3 at 3.05, 1 at 3.12 and 2 at 3.15 Å) [KCl₆ trigonal prism]", "Cd1": "6 Cl (4 at 2.60 and 2 at 2.68 Å) [CdCl₆ octahedron, angles 85 to 95°]", "Cd2": "6 Cl (2 at 2.59, 2 at 2.62 and 2 at 2.73 Å) [CdCl₆ octahedron, angles 84 to 98°]", "Cl1": "3 Cd (1 at 2.68 and 2 at 2.73 Å) and 1 K at 3.12 Å", "Cl2": "2 Cd at 2.59 Å (92° apart) and 1 K at 3.05 Å", "Cl3": "2 Cd at 2.60 and 2.62 Å (97° apart) and 2 K at 3.05 and 3.15 Å"}, "shortest_distances_of_other_pairs_Å": {"Cd–Cd": 3.73}, "lowest_mixture_of_other_formulas": [{"formula": "KCdCl3", "space_group": "Pnma", "share_of_atoms": 0.769, "formation_energy_eV_per_atom": -1.818, "structure_is_from": "the Materials Project"}, {"formula": "CdCl2", "space_group": "R-3m", "share_of_atoms": 0.231, "formation_energy_eV_per_atom": -1.429, "structure_is_from": "the Materials Project"}], "energy_above_that_mixture_meV_per_atom": 26}, "structure": {"cell": {"a": 14.888, "b": 7.78, "c": 6.727, "beta": 108.31}, "sites": [["K", "4i", 0.265, 0, 0.8335], ["Cd", "2a", 0, 0, 0], ["Cd", "4h", 0, 0.2601, 0.5], ["Cl", "4i", 0.1024, 0, 0.4057], ["Cl", "4i", 0.3871, 0, 0.5454], ["Cl", "8j", 0.1023, 0.2325, 0.8946]], "relaxed_in": "r²SCAN+rVV10", "before_relaxation": {"source": "a calculated one from the Open Quantum Materials Database", "space_group": "C2/m", "cell": {"a": 14.984, "b": 7.902, "c": 6.855, "beta": 108.39}, "sites": [["K", "4i", 0.2685, 0, 0.8313], ["Cd", "2a", 0, 0, 0], ["Cd", "4h", 0, 0.259, 0.5], ["Cl", "4i", 0.1025, 0, 0.4061], ["Cl", "4i", 0.3862, 0, 0.5367], ["Cl", "8j", 0.103, 0.2292, 0.8941]]}}, "notes_on_the_results": {"notes": ["Through its 6 Cl, each Cd shares edges with 4 Cd. That count leaves out K.", "The relaxed crystal is itself among the listed phases, one from OQMD.", "No moments survive from a start with parallel spins.", "The band gap is indirect, from the zone-boundary point k = (0, 0, 0.5) to Γ. The least direct gap lies at Γ. Here k is in the reciprocal axes of the conventional cell."], "on_the_method": {"known_error": "On compounds with a large volume per atom in our tests, it missed measured formation enthalpies by 0.06 eV per atom and volumes by 1.7% on average. Its competing phases and elements may have used any of our builds. Put on one zero, their energies agreed within 0.13 meV per atom in nine of ten, but about one magnetic run in fifty ended in another state."}}, "run_times": {"relaxation_and_ground_state": ["The learned potential PET-MAD, first guess at the structure, which DFT may not use (13 atoms): 11 s on 4 vCPUs (Intel Xeon).", "r²SCAN+rVV10 single point (13 atoms, 30 k-points, spin-polarised): 9 s on 4 vCPUs (AMD EPYC).", "r²SCAN+rVV10 single point (13 atoms, 120 k-points): 10 s on 16 vCPUs (AMD EPYC).", "r²SCAN+rVV10 relaxation (13 atoms, 30 k-points, 5 steps): 8 s on 16 vCPUs (AMD EPYC).", "r²SCAN+rVV10 single point with band energies, 2 runs (13 atoms, 30 k-points): 8 s (bands at 26 k-points) and 22 s (bands at 79 k-points) on 16 vCPUs.", "Together these used 14 vCPU-minutes."]}}